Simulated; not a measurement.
{"property": "hyperfine couplings of a paramagnetic defect, as ESR and ENDOR would see them", "host": "SiGe, ordered as zinc blende (the real alloy is random)", "formula": "SiGe", "defect": "Cr on a site of Si", "symbol": "Cr_Si", "charge": 0, "spin_S": "1", "method": "Every coupling is calculated by DFT, and not measured, in the plane-wave PAW program VASP 6.6.1 (a patched build), with the tensors as in Szász, Hornos, Marsman and Gali (Phys. Rev. B 88, 075202). Each is under its method's name: the screened hybrid HSE06; DD-PBE0, an unscreened hybrid with a share of 1/ε∞ = 0.081 of exact exchange (with ε∞ from HSE06 in our DFT code); the meta-GGA r²SCAN; or the GGA PBEsol. With less exact exchange a trapped carrier tends to spread further. The cell has 216 sites, on r²SCAN's lattice from our DFT code, with the Γ point alone, a cutoff of 400 eV and the PAW files Cr_pv, Ge_GW and Si_GW. The starting structure and the spin came from an earlier search over sites, shapes and spins, in r²SCAN and HSE06 in our DFT code. HSE06 relaxed it at that spin, aiming at forces under 0.05 eV/Å. Each method was then made self-consistent at that one structure and spin, from HSE06's orbitals. To show the one k-point's error, which is probably smaller in the hybrids, PBEsol was also run on a 2×2×2 Monkhorst–Pack mesh. The contact term includes VASP's perturbative term for the core's polarisation at Cr, which VASP finds with a GGA's potential in every method. It leaves out the frozen core's polarisation at Ge and Si. No quadrupole coupling is given for Ge, as the field gradient there depends too much on the PAW file or on spin–orbit coupling. No zero-field splitting is given, since this method can't give one for spins on heavier atoms or on separate anions. The calculation is scalar-relativistic, with no spin–orbit coupling, and so has no g shift and no orbital term. It has no vibrations either. Nuclear spins, moments and abundances are from EasySpin's table, after Stone (IAEA INDC(NDS)-0658 and 0650).", "lab_check": "For transition-metal guests' own nuclei, the method missed its check against 28 measured couplings: HSE06's median error in a coupling's size was 39%, with 8 within 30%. DD-PBE0's was 39%, r²SCAN's 51% and PBEsol's 48%. Even the 16 d³ and d⁵ ions of V to Fe, which have little orbital moment, were all too small in size in HSE06, by 30 to 57%. The 5 d⁷ and d⁸ ions of Co, Ni and Cu, whose orbital term is left out, were all too large, by 15 to 216%. For nuclei other than transition-metal guests' own, the method passed its check against 73 measured couplings of 45 centres: HSE06's median error in a coupling's size was 7%, with 65 within 30%. DD-PBE0's was 7%, r²SCAN's 10% and PBEsol's 19%. HSE06's median error in 16 measured quadrupole couplings' sizes was 8%, and 58 of 71 centres had the point group of their source's model. Signs weren't checked, and many of the measured values were read from abstracts or from others' tables. Another 8 measured centres have no finished calculation.", "known_error": "In tests in HSE06 on a few centres, the largest coupling of the atom with the most spin changed by up to 7% in a cell twice as large (5 centres, in SiC, AlN, Si₃N₄ and HfO₂), by up to 3% with a higher cutoff and finer grids (9 centres), and by under 1% when relaxed further (10). In the first two of those tests, weaker couplings changed by up to 11% and 6%. All of those were at the Γ point. For five more centres in smaller cells of InGaZnO₄, In₂O₃ and ZnO, three of them at a mean-value point, the higher cutoff and finer grids changed none by over 4%. In narrower gaps the spin reaches further, and the errors are larger: for Se⁺ in Si, in PBEsol, 512 sites on a mesh changed the nearest Si's coupling by about 20%, and a weaker one by over a factor of two. Each PAW file was tested on a few small radicals or free ions, against all-electron X2C in PySCF in the same functional, with the coupling's operator by our own code. Each isotope below has VASP's error in a for the worst test with s-like spin, and for the worst with pure p or d spin, whose a comes from polarisation alone, where there was such a test. Those errors are percentages of the all-electron HSE06 value, and a positive one lies on the side away from zero. With p or d spin, much of r²SCAN's and PBEsol's difference from HSE06 in a is this error in the core's treatment, so b and the atoms' spins compare the functionals more fairly. The field gradients weren't tested in that way. Quadrupole couplings of B, Zn, Ga, Ge and In may be somewhat off. Searching 47 defects again, with three times the random moves, found a state that was over 0.1 eV lower at 5 of their 154 stable charges (3%), all in oxides.", "definitions": "Couplings are for H = S·A·I, with the state's whole spin S, and include the sign of the isotope's magnetic moment. The isotropic part a is the contact term. The axial part b is half of the dipolar principal value of largest size, so an axial tensor has a + 2b along its axis and a − b across it. At g = 2, 28.0 MHz splits a line by 1 mT. Vzz is the electric field gradient's principal value of largest size, and η is |Vxx − Vyy|/|Vzz|. In the methods other than HSE06, b and Vzz are from the principal values whose axes lie nearest to HSE06's. An atom's spin is the net spin, in electrons, of all the space that is nearer to it than to any other atom, so a vacancy's is shared among its neighbours. The parts by angular momentum are those within its PAW sphere, which misses much of a diffuse orbital and can take in some of a neighbour's. Places are in Å from the defect's middle. They and the axes are in the Cartesian frame of the primitive cell below. A small v is a vacancy.", "notes": ["In HSE06 the opposed spins add to -1.41, with up to -0.20 on one atom. If that is a further unpaired electron, and not just polarisation, one determinant isn't a pure spin state, and these couplings lack the projection on to one, which can change them by a third or more.", "Spin lies in the d shell of Cr. Except in high-spin d⁵ and octahedral d³, the missing orbital term can change its couplings by up to a factor of three, or even their sign."], "structure_in_HSE06": {"in_words": "One Cr lies on a 4-fold site of Si, with 4 Ge at 2.48 Å.", "atoms_as_element_x_y_z_spin": ["Cr 0.00 0.00 0.00 3.57", "Ge 1.43 -1.43 1.43 -0.20", "Ge -1.42 -1.45 -1.42 -0.20", "Ge 1.45 1.42 -1.42 -0.20", "Ge -1.42 1.42 1.45 -0.20"]}, "spin_on_all_atoms_by_element": {"HSE06": {"Cr": 3.56, "Ge": -1.16, "Si": -0.41}, "DD-PBE0": {"Cr": 3.18, "Ge": -0.84, "Si": -0.34}, "r²SCAN": {"Cr": 3.27, "Ge": -0.94, "Si": -0.32}, "PBEsol": {"Cr": 2.91, "Ge": -0.62, "Si": -0.29}, "PBEsol on the mesh": {"Cr": 2.9, "Ge": -0.64, "Si": -0.26}}, "isotopes": {"⁵³Cr": {"I": "3/2", "γ/2π_MHz/T": -2.411, "Q_barn": -0.15, "natural_abundance_percent": 9.501, "tests_on_radicals": {"with pure d spin": {"all_electron_a_in_HSE06_MHz": 62.9, "VASP's_error_percent": {"HSE06": 1, "r²SCAN": 27, "PBEsol": 7}}}}, "⁷³Ge": {"I": "9/2", "γ/2π_MHz/T": -1.49, "Q_barn": -0.19, "natural_abundance_percent": 7.73, "tests_on_radicals": {"with s-like spin": {"all_electron_a_in_HSE06_MHz": -209, "VASP's_error_percent": {"HSE06": 1, "r²SCAN": -2, "PBEsol": 1}}, "with pure p spin": {"all_electron_a_in_HSE06_MHz": -60.2, "VASP's_error_percent": {"HSE06": -3, "r²SCAN": -14, "PBEsol": 0}}, "VASP's_error_in_b_in_HSE06_percent": 1}}, "²⁹Si": {"I": "1/2", "γ/2π_MHz/T": -8.465, "natural_abundance_percent": 4.6832, "tests_on_radicals": {"with s-like spin": {"all_electron_a_in_HSE06_MHz": -416, "VASP's_error_percent": {"HSE06": 1, "r²SCAN": -5, "PBEsol": 2}}, "with pure p spin": {"all_electron_a_in_HSE06_MHz": -145, "VASP's_error_percent": {"HSE06": 3, "r²SCAN": -15, "PBEsol": 8}}, "VASP's_error_in_b_in_HSE06_percent": -1}}}, "about_the_shells": "No symmetry was imposed on the runs. The approximate point group has those of the crystal's operations that keep the nearby atoms within 0.07 Å (0.2 Å in a flexible network, if its bonds match), and the main spins and their couplings within 15%, in HSE06 or on a mesh if one was run. Spins and tensors are averaged over it, since the supercell and its k-point often have less symmetry than the defect. Where they split like nuclei by more than that, the group found is too low. A shell is the nuclei of one element that lie about as far from the defect's middle and whose principal values match within about 5% of the largest, by symmetry or by chance. Its values are their mean, and its place, neighbours and axis are those of one of them. Only the defect's own atoms, those with the most spin and the most strongly coupled are given, and none that lies nearly as close to the defect's image in the next cell. The values are for one frozen structure, whose spin can be gathered on fewer atoms than ESR finds. A real centre that hops or tunnels between like distortions shows their average, and one on another of the host's sites may differ.", "approximate_point_group": "Td", "shells": [{"nucleus": "⁵³Cr", "count": 1, "role": "the defect's own and the one with the most spin in HSE06", "place_Å": "0.00 0.00 0.00", "neighbours": "4 Ge at 2.48 Å", "spin_on_each_atom": {"HSE06": 3.565, "DD-PBE0": 3.183, "r²SCAN": 3.265, "PBEsol": 2.914, "PBEsol on the mesh": 2.898}, "spin_in_its_sphere_in_HSE06": {"s": 0.045, "p": -0.037, "d": 3.395}, "isotropic_a_MHz": {"HSE06": 13.3, "DD-PBE0": 11.6, "r²SCAN": -8.63, "PBEsol": 12.1, "PBEsol on the mesh": 11.7}, "core's_part_of_a_in_HSE06_MHz": 98.5, "axial_b_MHz": {"HSE06": 0.0, "DD-PBE0": 0.0, "r²SCAN": 0.0, "PBEsol": 0.0, "PBEsol on the mesh": 0.0}, "principal_values_in_HSE06_MHz": [13.3, 13.3, 13.3], "quadrupole_coupling_eQVzz/h_MHz": {"HSE06": 0.0, "DD-PBE0": 0.0, "r²SCAN": 0.0, "PBEsol": 0.0, "PBEsol on the mesh": 0.0}}, {"nucleus": "⁷³Ge", "count": 4, "place_Å": "1.45 1.42 -1.42", "from_the_nearest_atom_with_the_most_spin_Å": 2.48, "neighbours": "3 Si at 2.39 Å and 1 Cr at 2.48 Å", "spin_on_each_atom": {"HSE06": -0.202, "DD-PBE0": -0.137, "r²SCAN": -0.155, "PBEsol": -0.091, "PBEsol on the mesh": -0.101}, "spin_in_its_sphere_in_HSE06": {"s": -0.024, "p": -0.132, "d": 0.007}, "isotropic_a_MHz": {"HSE06": 38.4, "DD-PBE0": 27.6, "r²SCAN": 30.0, "PBEsol": 23.0, "PBEsol on the mesh": 23.0}, "axial_b_MHz": {"HSE06": 5.64, "DD-PBE0": 3.91, "r²SCAN": 4.35, "PBEsol": 2.75, "PBEsol on the mesh": 3.0}, "principal_values_in_HSE06_MHz": [49.6, 32.7, 32.7], "axis_of_b_in_HSE06": "0.58 0.58 -0.58"}, {"nucleus": "²⁹Si", "count": 12, "place_Å": "0.02 2.77 -2.77", "from_the_nearest_atom_with_the_most_spin_Å": 3.92, "neighbours": "4 Ge at 2.39 to 2.40 Å", "spin_on_each_atom": {"HSE06": -0.018, "DD-PBE0": -0.013, "r²SCAN": -0.011, "PBEsol": -0.008, "PBEsol on the mesh": -0.009}, "spin_in_its_sphere_in_HSE06": {"s": 0.001, "p": -0.005, "d": -0.002}, "isotropic_a_MHz": {"PBEsol": -9.29, "PBEsol on the mesh": -7.11}, "axial_b_MHz": {"HSE06": 0.75, "DD-PBE0": 0.46, "r²SCAN": 0.4, "PBEsol": 0.23, "PBEsol on the mesh": 0.2}, "principal_values_in_HSE06_MHz": [-7.81, -7.28, -5.28], "axis_of_b_in_HSE06": "-0.52 0.61 -0.61"}, {"nucleus": "²⁹Si", "count": 12, "place_Å": "5.57 -0.02 -5.54", "from_the_nearest_atom_with_the_most_spin_Å": 7.86, "neighbours": "4 Ge at 2.40 Å", "spin_on_each_atom": {"HSE06": -0.011, "DD-PBE0": -0.009, "r²SCAN": -0.009, "PBEsol": -0.007, "PBEsol on the mesh": -0.007}, "spin_in_its_sphere_in_HSE06": {"s": -0.001, "p": -0.004}, "isotropic_a_MHz": {"HSE06": 2.21, "DD-PBE0": 1.5, "r²SCAN": 2.36, "PBEsol": 1.23, "PBEsol on the mesh": 2.2}, "axial_b_MHz": {"HSE06": 0.69, "DD-PBE0": 0.56, "r²SCAN": 0.6, "PBEsol": 0.45, "PBEsol on the mesh": 0.35}, "principal_values_in_HSE06_MHz": [3.59, 1.54, 1.51], "axis_of_b_in_HSE06": "0.66 -0.37 -0.66"}, {"nucleus": "⁷³Ge", "count": 12, "place_Å": "-4.16 4.16 1.40", "from_the_nearest_atom_with_the_most_spin_Å": 6.05, "neighbours": "4 Si at 2.40 Å", "spin_on_each_atom": {"HSE06": -0.019, "DD-PBE0": -0.014, "r²SCAN": -0.015, "PBEsol": -0.011, "PBEsol on the mesh": -0.011}, "spin_in_its_sphere_in_HSE06": {"s": -0.001, "p": -0.011, "d": -0.001}, "isotropic_a_MHz": {"HSE06": 1.92, "DD-PBE0": 1.12, "r²SCAN": 1.7, "PBEsol": 0.74, "PBEsol on the mesh": 1.2}, "axial_b_MHz": {"HSE06": 0.59, "DD-PBE0": 0.44, "r²SCAN": 0.49, "PBEsol": 0.33, "PBEsol on the mesh": 0.33}, "principal_values_in_HSE06_MHz": [3.11, 1.35, 1.3], "axis_of_b_in_HSE06": "0.62 -0.62 -0.49"}, {"nucleus": "²⁹Si", "count": 12, "place_Å": "-2.76 -5.56 -2.76", "from_the_nearest_atom_with_the_most_spin_Å": 6.79, "neighbours": "4 Ge at 2.40 Å", "spin_on_each_atom": {"HSE06": 0.001, "DD-PBE0": 0.0, "r²SCAN": 0.001, "PBEsol": 0.0, "PBEsol on the mesh": 0.0}, "isotropic_a_MHz": {"HSE06": -0.94, "DD-PBE0": -0.71, "r²SCAN": -0.76, "PBEsol": -0.56, "PBEsol on the mesh": -0.45}, "axial_b_MHz": {"HSE06": 0.06, "DD-PBE0": 0.06, "r²SCAN": 0.07, "PBEsol": 0.06, "PBEsol on the mesh": 0.03}, "principal_values_in_HSE06_MHz": [-1.03, -0.97, -0.83], "axis_of_b_in_HSE06": "0.70 0.08 0.70"}, {"nucleus": "²⁹Si", "count": 6, "place_Å": "0.02 5.53 0.02", "from_the_nearest_atom_with_the_most_spin_Å": 5.53, "neighbours": "4 Ge at 2.40 Å", "spin_on_each_atom": {"HSE06": -0.001, "DD-PBE0": -0.001, "r²SCAN": 0.0, "PBEsol": -0.001, "PBEsol on the mesh": 0.0}, "isotropic_a_MHz": {"HSE06": -0.24, "DD-PBE0": -0.27, "r²SCAN": -0.29, "PBEsol": -0.28, "PBEsol on the mesh": -0.14}, "axial_b_MHz": {"HSE06": -0.15, "DD-PBE0": -0.15, "r²SCAN": -0.16, "PBEsol": -0.15, "PBEsol on the mesh": -0.14}, "principal_values_in_HSE06_MHz": [-0.54, -0.12, -0.05], "axis_of_b_in_HSE06": "0.00 1.00 0.00"}], "agreement_between_methods": {"about": "Each is against HSE06. The overlap is 1 − Σ|s − s′|/Σ(|s| + |s′|) over all atoms, and is 1 where their spins are the same. The counts and the mean are over the shells above that have a principal value of 5 MHz or more in HSE06, and the mean is of the changes' sizes, in the principal value whose axis lies nearest to that of HSE06's largest.", "DD-PBE0": {"overlap_of_the_atoms'_spins": 0.91, "shells_with_the_same_sign_of_a": "3 of 3", "same_strongest_shell": true, "mean_change_in_the_largest_principal_value_percent": 17}, "r²SCAN": {"overlap_of_the_atoms'_spins": 0.93, "shells_with_the_same_sign_of_a": "2 of 3", "same_strongest_shell": true, "mean_change_in_the_largest_principal_value_percent": 64}, "PBEsol": {"overlap_of_the_atoms'_spins": 0.84, "shells_with_the_same_sign_of_a": "3 of 3", "same_strongest_shell": true, "mean_change_in_the_largest_principal_value_percent": 25}}, "host_crystal": {"space_group": "F-43m", "primitive_cell_Å": ["2.7734 -2.7734 0.0000", "-2.7734 0.0000 -2.7734", "2.7734 2.7734 0.0000"], "supercell_matrix": [[3, 6, 3], [3, 0, 3], [3, 0, -3]], "nearest_image_Å": 16.6}, "run_times": ["a rough start in PBEsol or PBEsol+U, an HSE06 relaxation, and the couplings in HSE06 and then in the three other methods, and in PBEsol on a mesh, in VASP (216 atoms): 9,660 s on 32 vCPUs (AMD EPYC)."]}